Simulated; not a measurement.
{"formula": "K2NaAlH6", "space_group": "Fm-3m", "property": "lattice thermal conductivity", "of": {"temperature_K": 600}, "method": {"name": "the phonons' Boltzmann equation with three-phonon, four-phonon and isotope scattering, and wave-like tunnelling between branches, on forces from r²SCAN", "program": "The DFT code, phono3py 4.13 and FourPhonon 1.3, with our own scripts for the force constants", "known_error": "In our tests near 300 K, some in PBEsol, crystals that were too anharmonic for this method or had imaginary modes came out at 0.3 to 4 times the measured value."}, "notes": ["The crystal is taken as perfectly ordered, and any mixing of its elements on one kind of site, as in a solid solution, would usually lower the conductivity, and greatly if their masses differ widely.", "Wavevectors q are in the reciprocal axes of the conventional cell.", "The remaining notes are on the crystal's structure and ground state.", "The gap in r²SCAN is typically 20 to 30% too narrow, by our tests."], "caution": "Some of these results are doubtful; see the notes after them.", "values": {"conductivity_W_per_m_K": null}, "structure": {"cell": {"a": 8.043}, "sites": [["K", "8c", 0.25, 0.25, 0.25], ["Na", "4a", 0, 0, 0], ["Al", "4b", 0.5, 0.5, 0.5], ["H", "24e", 0.2807, 0, 0]], "relaxed_in": "r²SCAN", "starting_structure": "a calculated one from the Materials Project"}, "ground_state": {"method": "r²SCAN", "program": "dft", "energy_above_hull_meV_per_atom": 0, "magnetic_order": "none"}, "notes_on_the_results": {"notes": ["The conductivity isn't settled, since at 600 K the calculated widths of its phonons are on average 10.3% of their frequencies, and we trust this perturbation theory only up to 8%. Without four-phonon scattering, whose calculated rates are unsure once they are so high, the mean width would be 6.3%. The fitted force constants give no imaginary phonon.", "The solution itself came to 2.30 W/(m K), as a mean over directions. That and the figures below may be far off, and count as no values. In our tests, crystals that were too anharmonic mostly came out at 0.4 to 0.9 times their measured conductivities, but CuI at 4 times. The force constants were fitted to the forces in 52 randomly displaced supercells, with Born charges found by perturbation theory with r²SCAN.", "The heat capacity is 2.52 MJ/(m³ K). In displacements as large as classical thermal motion's, the cubic forces are 29% of the harmonic ones. The strongest bonds set that figure, which says little of a loosely held atom. Over all the modes, most of which carry little heat, the phonons' widths are on average 10.3% of their frequencies, and would be 6.3% without four-phonon scattering. Four-phonon collisions make 24% of the scattering of those that carry the heat.", "Half of the heat is carried by phonons below 77 cm⁻¹, and nine tenths below 189, in a spectrum that reaches 1586 and whose widest gap runs from 476 to 727. Half is carried by free paths of over 9.0 nm, in modes that hold 1.3% of the heat capacity. Half is carried by phonons that are faster than 3.3 km/s, and half by those that live longer than 3.1 ps. These medians follow whichever modes still carry the heat, so more scattering can raise them.", "By frequency, in steps of 50 cm⁻¹ from zero, the shares of the heat are 23, 48, 7, 13, 1, 0, 0, 1 and 2%, with 5% above 450. By branch, counted from the lowest at each wavevector, the first 6 carry 25, 23, 27, 1, 1 and 2%, and the other 24 together 21%.", "These are the 8 modes with the largest shares of the heat on this mesh of 729 wavevectors, each with its number of equivalent wavevectors, its frequency, speed and lifetime, and their joint share: branch 3 at q = (1/3, 1/9, 1/9), ×24, 87 cm⁻¹, 5.0 km/s, 3.9 ps, 6.9%; branch 3 at q = (1/9, 1/9, 1/9), ×8, 49 cm⁻¹, 5.9 km/s, 5.6 ps, 6.8%; branch 3 at q = (2/9, 2/9, 0), ×12, 76 cm⁻¹, 5.3 km/s, 4.8 ps, 5.4%; branch 1 at q = (1/9, 1/9, 1/9), ×8, 29 cm⁻¹, 3.6 km/s, 11 ps, 4.7%; branch 2 at q = (1/9, 1/9, 1/9), ×8, 29 cm⁻¹, 3.6 km/s, 11 ps, 4.7%; branch 3 at q = (2/9, 0, 0), ×6, 53 cm⁻¹, 5.5 km/s, 4.5 ps, 3.4%; branch 2 at q = (2/9, 0, 0), ×6, 36 cm⁻¹, 3.8 km/s, 7.3 ps, 2.5%; branch 1 at q = (2/9, 0, 0), ×6, 36 cm⁻¹, 3.8 km/s, 7.3 ps, 2.5%. The modes nearest Γ also stand for the longer waves that the mesh misses, so their shares, and those of the lowest frequencies, depend on the mesh. The four-phonon rates are sampled at random, so the lifetime and share of a mode that is scattered mostly that way can be far off.", "It would be 61% higher without four-phonon scattering, the same with one isotope of each element, and the same by relaxation times, which treat every collision as resisting the flow. The rise without four-phonon scattering is more than those collisions' share suggests, partly since it rests on modes with little other scattering, which are sampled coarsely. Tunnelling between modes gives 19% of it, or 0.45 W/(m K), which is left out of the shares of the heat above. Our own correction for the longest sound waves, which phono3py's mesh samples poorly, gives 11% of the conductivity. In grains of 100 nm, whose walls scatter every phonon, it is 2.05 W/(m K), or 89% as much. That includes 0.45 W/(m K) of tunnelling, which was calculated again with the walls' scattering added to the modes' widths. Of the heat in those grains, tunnelling aside, half is carried below 84 cm⁻¹ and nine tenths below 218, and the lowest three branches carry 71%. Tunnelling isn't calculated again for the mean values without four-phonon scattering and with one isotope of each element, but is held at 0.45 W/(m K).", "By the fitted force constants, the lowest optical mode at Γ is 131 cm⁻¹, with 100% of its kinetic energy on K; and the lowest mode of the waves that double the cell, at L, is 104 cm⁻¹, moving the atoms mostly across the wavevector, with 86% of its kinetic energy on K and 13% on Al. A mode can be low because its atoms are heavy, so these shares needn't show which atom is held most loosely.", "At 600 K its phonons are strongly damped. Heat then also shifts their frequencies, which is left out, and can change the value by a third or more. Hydrogen's zero-point motion is large, and its effect on the force constants is left out. In our test, r²SCAN gave LiH 1.5 times its measured conductivity, and NaH 3 times a pressed pellet's.", "A separate calculation of its harmonic spectrum, by frozen waves, found no imaginary mode at its own wavevectors."]}, "run_times": {"this_property": ["Drawing of randomly displaced supercells: 1 s on 4 vCPUs (AMD EPYC).", "r²SCAN single point, 24 runs: from 3 s to 14 s (both of those: 50 atoms, 12 k-points) on 16 vCPUs, summing to 3.3 min.", "r²SCAN single point, 32 runs: from 11 s (30 atoms, 12 k-points) to 23 s (50 atoms, 2×2×2 k-mesh) on 4 vCPUs (Intel Xeon), summing to 8.8 min.", "r²SCAN DFPT permittivity and Born charges with their ground state (10 atoms, 4×4×4 k-mesh, further k-points of its own for the field's response): 12 s on 4 vCPUs (Intel Xeon).", "phono3py and FourPhonon, phonon Boltzmann transport with three-phonon scattering and randomly sampled four-phonon processes, after a fit of force constants to given forces (10 atoms, 729 three-phonon q-points): 47 s on 16 vCPUs (AMD EPYC).", "Together these used 1.7 vCPU-hours."]}}